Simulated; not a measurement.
{"formula": "ZrVO4F", "space_group": "C2/m", "property": "phonon spectrum", "method": {"name": "harmonic phonons by finite displacements in r²SCAN", "program": "The DFT code for the forces and phonopy 4.13 for the interpolation, with our own scripts for the force constants and sums", "known_error": "In our tests of r²SCAN on insulators without moments, the highest optical frequency at Γ, without any longitudinal shift, was typically 1.3% from the measured one (91 crystals) and the entropy at 298 K 1.2% (62), with nine in ten within about 6 and 4%, but one soft polar mode was 30% too low."}, "notes": ["The force constants are from frozen waves at 6 distinct wavevectors, on a superlattice that is at least 11 Å across.", "The LO–TO splitting is from Born charges and ε∞ found by perturbation theory with r²SCAN.", "The optical frequencies at Γ are without the shift of the longitudinal modes.", "The sums over the modes are given whether or not the crystal survives to each temperature, and leave out anharmonicity and thermal expansion.", "An instability between the calculated wavevectors could be missed, as could a weak one to a uniform strain.", "The Debye temperature is that of a Debye spectrum with the same mean frequency, and can lie far from the usual one, which rests on the sound waves.", "The dispersion's lines are in the reciprocal axes of the conventional cell, and run from Γ up to the wave that doubles the primitive cell. A point with * is interpolated, which is least sure for the lowest branches, and can make a real mode imaginary. At ζ = 0 the longitudinal modes have their shift for that direction.", "Wavevectors q are in the reciprocal axes of the conventional cell.", "The remaining notes are on the crystal's structure and ground state.", "In our tests on thirteen oxides of pentavalent V, the gap in r²SCAN was from 13% narrower than the measured one to 30% wider, and more often wider."], "values": {"has_imaginary_modes": false, "highest_frequency_cm-1": 1070, "optical_frequencies_at_gamma_cm-1": [74, 84, 104, 137, 137, 160, 183, 188, 190, 190, 216, 234, 250, 256, 261, 289, 300, 309, 309, 313, 325, 325, 347, 357, 396, 408, 408, 416, 452, 486, 488, 709, 783, 802, 816, 862, 931, 952, 968], "highest_longitudinal_frequency_at_gamma_cm-1": 1070, "frequencies_at_zone_boundary_cm-1": {"q = (0, 0, 1/2)": [59, 66, 79, 79, 106, 112, 143, 150, 164, 166, 191, 195, 201, 230, 243, 246, 254, 282, 288, 295, 297, 318, 324, 328, 361, 367, 374, 374, 380, 409, 437, 459, 488, 510, 712, 797, 800, 816, 852, 949, 973, 1056], "q = (1, 0, 0)": [66, 73, 84, 108, 115, 120, 135, 140, 159, 190, 209, 211, 216, 227, 230, 235, 260, 271, 284, 291, 298, 300, 302, 331, 332, 340, 378, 387, 392, 406, 429, 445, 481, 514, 710, 807, 848, 858, 889, 944, 961, 1000], "q = (1, 0, 1/2)": [79, 81, 107, 112, 123, 151, 158, 172, 176, 182, 191, 195, 210, 218, 240, 245, 247, 257, 289, 295, 297, 302, 328, 337, 349, 353, 358, 374, 395, 400, 434, 455, 485, 497, 716, 801, 803, 839, 929, 943, 955, 1015], "q = (1/2, 1/2, 0)": [81, 85, 91, 117, 128, 138, 148, 154, 159, 175, 182, 203, 222, 230, 232, 246, 252, 267, 271, 303, 303, 309, 314, 344, 353, 354, 360, 375, 384, 397, 431, 459, 493, 495, 759, 812, 834, 851, 868, 936, 961, 1007], "q = (1/2, 1/2, 1/2)": [90, 93, 118, 122, 130, 141, 148, 152, 165, 165, 175, 178, 236, 237, 254, 259, 262, 269, 284, 292, 303, 305, 321, 329, 340, 351, 371, 371, 407, 415, 436, 452, 471, 487, 753, 762, 812, 837, 903, 947, 979, 1003]}, "dispersion_cm-1": {"(ζ, 0, 0)": {"ζ = 0": [0, 0, 0, 74, 84, 104, 137, 137, 160, 183, 188, 191, 195, 234, 250, 250, 256, 289, 292, 309, 309, 311, 313, 325, 347, 347, 357, 397, 408, 408, 446, 452, 488, 509, 709, 802, 816, 851, 862, 935, 968, 1050], "ζ = 1/2*": [49, 66, 82, 111, 123, 127, 127, 143, 156, 171, 175, 200, 205, 217, 236, 251, 257, 262, 283, 300, 300, 307, 312, 332, 345, 360, 374, 380, 389, 408, 439, 467, 495, 498, 710, 804, 830, 863, 873, 940, 962, 1028], "ζ = 1": [66, 73, 84, 108, 115, 120, 135, 140, 159, 190, 209, 211, 216, 227, 230, 235, 260, 271, 284, 291, 298, 300, 302, 331, 332, 340, 378, 387, 392, 406, 429, 445, 481, 514, 710, 807, 848, 858, 889, 944, 961, 1000]}, "(0, ζ, 0)": {"ζ = 0": [0, 0, 0, 74, 84, 104, 137, 137, 160, 188, 188, 190, 191, 216, 247, 256, 261, 282, 289, 300, 309, 313, 325, 325, 347, 348, 362, 396, 408, 408, 416, 452, 486, 488, 783, 802, 816, 862, 910, 931, 952, 968], "ζ = 1/2*": [55, 69, 89, 103, 112, 125, 152, 161, 177, 182, 187, 210, 216, 225, 238, 253, 257, 277, 278, 291, 299, 307, 319, 326, 339, 354, 361, 381, 396, 404, 424, 469, 475, 496, 761, 811, 832, 849, 906, 935, 963, 970], "ζ = 1": [66, 73, 84, 108, 115, 120, 135, 140, 159, 190, 209, 211, 216, 227, 230, 235, 260, 271, 284, 291, 298, 300, 302, 331, 332, 340, 378, 387, 392, 406, 429, 445, 481, 514, 710, 807, 848, 858, 889, 944, 961, 1000]}, "(0, 0, ζ)": {"ζ = 0": [0, 0, 0, 74, 84, 104, 137, 137, 160, 183, 188, 191, 209, 234, 236, 250, 256, 280, 289, 309, 309, 313, 314, 325, 334, 347, 357, 397, 408, 408, 450, 452, 488, 535, 709, 795, 802, 816, 862, 948, 968, 1059], "ζ = 1/4*": [34, 51, 72, 83, 94, 118, 127, 127, 166, 172, 183, 197, 215, 231, 245, 245, 262, 269, 283, 303, 308, 315, 318, 323, 348, 356, 368, 388, 395, 411, 442, 456, 486, 525, 710, 796, 801, 816, 857, 949, 970, 1058], "ζ = 1/2": [59, 66, 79, 79, 106, 112, 143, 150, 164, 166, 191, 195, 201, 230, 243, 246, 254, 282, 288, 295, 297, 318, 324, 328, 361, 367, 374, 374, 380, 409, 437, 459, 488, 510, 712, 797, 800, 816, 852, 949, 973, 1056]}}, "density_of_states": {"bin_width_cm-1": 100, "percent_of_modes": [7, 21, 21, 21, 12, 0, 0, 4, 7, 6, 2]}, "mean_frequency_cm-1": 382, "mean_frequency_by_element_cm-1": {"Zr": 213, "V": 436, "O": 433, "F": 290}, "debye_temperature_of_the_mean_frequency_K": 732, "widest_gap_cm-1": 159, "branch_groups": [{"branches": 34, "range_cm-1": [0, 550], "kinetic_energy_percent": {"O": 52, "F": 18, "Zr": 18, "V": 13}}, {"branches": 8, "range_cm-1": [709, 1070], "kinetic_energy_percent": {"O": 78, "V": 21}}], "zero_point_energy_meV_per_atom": 71.0, "vibrational_free_energy_meV_per_atom": {"50 K": 71, "100 K": 69, "200 K": 60, "298 K": 44, "600 K": -43, "1000 K": -211}, "vibrational_entropy_J_per_K_mol_atoms": {"50 K": 1.2, "100 K": 4.8, "200 K": 12.8, "298 K": 19.6, "600 K": 34.2, "1000 K": 46.2}, "isochoric_heat_capacity_J_per_K_mol_atoms": {"50 K": 2.8, "100 K": 8.1, "200 K": 15.1, "298 K": 18.6, "600 K": 22.7, "1000 K": 24.1}, "isochoric_specific_heat_at_298_K_J_per_g_K": 0.579, "mean_on_site_force_constant_N_per_m": {"Zr": 315, "V": 809, "O": 254, "F": 119}, "rms_displacement_along_one_axis_at_298_K_Å": {"Zr": 0.071, "V": 0.069, "O": 0.105, "F": 0.119}, "rms_displacement_along_one_axis_at_0_K_Å": {"Zr": 0.034, "V": 0.036, "O": 0.062, "F": 0.066}, "rms_displacement_by_axis_at_298_K_Å": {"Zr": {"a": 0.069, "b": 0.069, "c": 0.076}, "V": {"a": 0.067, "b": 0.072, "c": 0.065}, "O": {"a": 0.102, "b": 0.112, "c": 0.099}, "F": {"a": 0.089, "b": 0.164, "c": 0.091}}}, "structure": {"cell": {"a": 9.01, "b": 6.784, "c": 6.507, "beta": 108.56}, "sites": [["Zr", "4i", 0.2148, 0, 0.1036], ["V", "4i", 0.3476, 0, 0.71], ["O", "4i", 0.252, 0, 0.4448], ["O", "4i", 0.4578, 0, 0.2356], ["O", "8j", 0.2061, 0.3087, 0.1509], ["F", "4i", 0.0165, 0, 0.8296]], "relaxed_in": "r²SCAN", "starting_structure": "a calculated one from the Alexandria database"}, "ground_state": {"method": "r²SCAN", "program": "dft", "energy_above_hull_meV_per_atom": 0, "magnetic_order": "none"}, "notes_on_the_results": {"notes": ["The zone's boundary is listed only where a wave doubles the cell. The softest mode there has 56% of its kinetic energy on O, 26% on Zr and 19% on V, and moves the atoms mostly along b. O moves furthest."]}, "run_times": {"this_property": ["r²SCAN single point, 27 runs (14 atoms, 96 k-points): 13 to 30 s each on 4 vCPUs (AMD EPYC), summing to 9.8 min.", "r²SCAN single point, 81 runs (28 atoms, 48 k-points): 9 to 30 s each on 16 vCPUs, summing to 22 min.", "r²SCAN DFPT permittivity and Born charges with their ground state (14 atoms, 48 k-points, further k-points of its own for the field's response): 14 s on 16 vCPUs (AMD EPYC).", "phonopy, phonon spectrum and thermal properties from given force constants (14 atoms): 4 s on 4 vCPUs (AMD EPYC).", "phonopy, phonon density of states from given force constants (14 atoms): 2 s on 4 vCPUs (AMD EPYC).", "phonopy, phonon dispersion from given force constants (14 atoms): 2 s on 4 vCPUs (AMD EPYC).", "Together these used 6.5 vCPU-hours."]}}